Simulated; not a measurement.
{"fragment": "CH2CCHCCH", "formula": "C5H4", "face": "Mo(321)", "about": "Part of a network of reactions for the thermal atomic layer deposition of Mo on itself. The slab was cut from the crystal at rev-vdW-DF2's lattice (a = 3.149 Å), and is 8.2 Å thick, with its lowest 45% of atoms held. It has narrow (110) terraces, between close-packed steps. In rev-vdW-DF2's tests of this slab with Cl, CO and an adatom, a finer k-mesh than the energies' moved an energy of adsorption by up to 0.02 eV (0.9%), a wider cell (where the site was the same) by 0.010 eV (0.5%), and more held layers by 0.007 eV (0.4%), where the percentages are of those energies' mean size.", "method": "Plane-wave PAW DFT. rev-vdW-DF2 made the structures and vibrations, from starts that learned potentials proposed, and r²SCAN+rVV10, optB88-vdW and RPBE are single points on those structures. optB88-vdW is close kin to rev-vdW-DF2, so their agreement shows little, and RPBE has no dispersion, so it binds large fragments too weakly. A star marks what is adsorbed. Each fragment is alone in its cell on a clean face, where a film that grows is crowded and rough. Energies are electronic, with no zero-point energy unless they say so. The slab is Mo66, with its lowest 30 atoms held, in a cell of 1.11 nm² by 25 Å, with a dipole correction. Its k-mesh is 2×2 shifted for structures and 3×3 for energies, which are extrapolated from a Gaussian smearing of 0.2 eV. Each energy had a search for lower electronic states. rev-vdW-DF2's also tested for a magnet, and the other methods have spin only where it found one. Free molecules and solids were relaxed in rev-vdW-DF2 too, in cells and meshes of their own, and each method has one cutoff for them and the slab. Atoms count as bonded within 1.22 times the sum of their covalent radii plus 0.1 Å, and hollows of different stacking aren't told apart. Wavenumbers are with the slab held still, so by the reduced mass the stretch of a bond to one of its atoms is too low, by up to about half where that atom is much the lighter.", "search": "The learned potential PET-MAD relaxed 112 starts, which were made by docking it at random sites. It then tried 96 changes to the lowest. Another learned potential relaxed 144 more starts. DFT relaxed 5 of the proposed structures.", "known_errors": ["Against 9 binding energies of H, O and small molecules on Ru, Rh and Ir, derived from measurements, the mean absolute error was 0.33 eV (29% of the mean size) in rev-vdW-DF2, 0.49 (43%) in r²SCAN+rVV10, 0.33 (29%) in optB88-vdW and 0.29 (25%) in RPBE. In rev-vdW-DF2, all of them were too strong. RPBE's error is mostly that of NH₃ and two alkanes, which it binds too weakly or not at all. In rev-vdW-DF2, 7 differences between them of over 0.2 eV (0.61 on average) were 25% off, and 100% had the right sign. So rev-vdW-DF2 missed our pass mark (0.2 eV and 25%, with differences under 50% off and 85% right in sign). Trends between faces are barely tested. No measured case had a halogen, a precursor or a large ligand, or was on Mo or a compound.", "A random 75 early fragments were searched again, about three times as hard and from another seed. In rev-vdW-DF2 that found a state over 0.1 eV lower (3% of a mean formation energy) in 6 of them, by at most 0.8 eV. The larger ones among them had had about 50 to 65 starts on PET-MAD, where later ones have 112."], "adsorption_energy_eV": {"reaction": "CH2CCHCCH(g) → CH2CCHCCH*", "rev-vdW-DF2": -5.95, "r²SCAN+rVV10": -6.42, "optB88-vdW": -5.68, "RPBE": -4.48, "range": "1.94 eV, 34% of their mean size (0.74 eV without RPBE)", "signs": "agree"}, "formation_energy_eV": {"reaction": "5 CH4(g) → CH2CCHCCH* + 8 H2(g)", "rev-vdW-DF2": 3.41, "r²SCAN+rVV10": 3.92, "optB88-vdW": 3.55, "RPBE": 5.17, "range": "1.76 eV, 44% of their mean size (0.51 eV without RPBE)", "signs": "agree"}, "desorption": {"about": "Whole, by detailed balance with an ideal gas, assuming that every collision sticks with no barrier, on 15 sites a nm². It may react sooner. The adsorbate's atoms vibrate harmonically on a rigid slab, with imaginary modes and those under 50 cm⁻¹ raised to that, which understates the entropy of what is loosely bound.", "°C": [200, 300, 400], "rev-vdW-DF2_zero_point_change_on_adsorbing_eV": 0.02, "free_energy_of_adsorption_at_10_Pa_eV": {"rev-vdW-DF2": [-4.45, -4.13, -3.82], "r²SCAN+rVV10": [-4.91, -4.59, -4.28], "optB88-vdW": [-4.18, -3.86, -3.55], "RPBE": [-2.98, -2.66, -2.34]}, "log10_rate_constant_per_s": {"rev-vdW-DF2": [-43.4, -32.4, -24.7], "r²SCAN+rVV10": [-48.3, -36.4, -28.1], "optB88-vdW": [-40.5, -30.0, -22.6], "RPBE": [-27.7, -19.4, -13.6], "range": [20.6, 17.0, 14.5], "range_without_RPBE": [7.8, 6.4, 5.5]}}, "in_rev-vdW-DF2": {"bonded": "C to 3 Mo; C to 4 Mo; C to 1 Mo (×2); C to 2 Mo", "bonds_to_the_slab_Å": {"C1–Mo(s)": [2.19, 2.23, 2.28], "C3–Mo(s)": [2.27, 2.31, 2.41, 2.54], "C4–Mo(s)": [2.36], "C6–Mo(s)": [2.16, 2.22], "C7–Mo(s)": [2.32]}, "own_bonds_Å": {"C1–H2": 1.11, "C1–C3": 1.46, "C3–C4": 1.45, "C4–H5": 1.1, "C4–C6": 1.41, "C6–C7": 1.4, "C7–H8": 1.09, "C7–H9": 1.1}, "bader_charge_e": -1.81, "bader_charges_e": {"C1": -0.69, "H2": 0.04, "C3": -0.52, "C4": -0.1, "H5": 0.04, "C6": -0.46, "C7": -0.2, "H8": 0.04, "H9": 0.04}, "work_function_eV": {"clean": 4.45, "with_it": 4.22}, "d_band_centre_of_the_bonded_atoms_when_clean_eV": -0.2, "largest_move_of_a_slab_atom_Å": 0.13, "wavenumbers_cm-1": "135 199 244 294 322 359 364 412 433 516 529 572 739 767 785 902 973 1035 1069 1165 1252 1382 1491 2897 2968 2983 3063", "poses_and_their_eV_above_it_on_the_structures_mesh": [["C to 3 Mo; C to 4 Mo; C to 1 Mo (×2); C to 2 Mo", 0.0], ["C to 3 Mo (×3); C to 2 Mo (×2)", 0.06], ["C to 3 Mo; C to 4 Mo; C to 1 Mo; C to 2 Mo (×2); H to 1 Mo", 0.08], ["C to 3 Mo (×3); C to 1 Mo; C to 2 Mo; H to 1 Mo", 0.26], ["C to 3 Mo (×4); C to 2 Mo", 0.32]], "structure_Å": "C1 0.00 0.00 0.48; H2 -0.31 0.39 1.47; C3 0.39 -1.41 0.45; C4 0.30 -2.22 1.65; H5 0.06 -1.73 2.60; C6 0.35 -3.63 1.60; C7 0.88 -4.67 2.38; H8 1.72 -4.49 3.06; H9 0.30 -5.58 2.57; Mo(s) -1.10 -0.58 -1.43; Mo(s) -0.06 1.85 -0.69; Mo(s) 1.90 -0.07 -0.68; Mo(s) 0.95 -2.47 -1.47; Mo(s) -1.12 -3.25 0.07; Mo(s) 0.99 -5.14 0.11"}, "run_times": ["a search for a fragment's poses with the learned potential PET-MAD (75 atoms): 491 s on 16 vCPUs (Intel Xeon).", "relaxations with a learned potential, and not DFT (75 atoms): 17 s on one shared H100.", "rev-vdW-DF2 relaxation of a slab, 6 runs (66 to 75 atoms): 29 to 308 s each on 16 vCPUs (AMD EPYC, Intel Xeon).", "rev-vdW-DF2 single point on a slab, with a search for lower electronic states, 4 runs (66 to 75 atoms): 16 to 464 s each on 16 vCPUs (AMD EPYC).", "r²SCAN+rVV10 single point on a slab, with a search for lower electronic states, 2 runs (66 to 75 atoms): 117 to 187 s each on 16 vCPUs (AMD EPYC).", "optB88-vdW single point on a slab, with a search for lower electronic states, 2 runs (66 to 75 atoms): 36 to 93 s each on 16 vCPUs (AMD EPYC, Intel Xeon).", "RPBE single point on a slab, with a search for lower electronic states, 2 runs (66 to 75 atoms): 34 to 170 s each on 16 vCPUs (AMD EPYC, Intel Xeon).", "rev-vdW-DF2 force constants of an adsorbate by finite differences in the DFT code, 2 runs (75 atoms): 424 to 1,300 s each on 16 vCPUs (AMD EPYC, Intel Xeon)."]}